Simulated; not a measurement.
{"formula": "C5H12ClNO", "space_group": "P2_1/c", "property": "electric field gradients and quadrupole couplings", "method": {"name": "r²SCAN+rVV10", "program": "dft", "known_error": "In our tests on 74 crystals, 83 quadrupole couplings of various elements lay typically 10% from the measured ones, and within 25% four times in five, though small ones can be far off."}, "notes": ["The gradients are for atoms at rest. Vzz is the tensor's principal value of largest size. A coupling is the size of eQVzz/h, for the isotope's tabulated quadrupole moment Q (Stone, IAEA, INDC(NDS)-0833, 2021). A site's number counts its element's sites in the structure's order.", "Our tests had no ²H, and no ¹⁴N in a molecule. Where water or a CH₃, NH₃ or NH₄ group turns, a measured coupling is an average, and can be far smaller.", "The remaining notes are on the crystal's structure and ground state.", "In a crystal of molecules, the gap in r²SCAN+rVV10 was typically 35 to 45% narrower than by G₀W₀ in our tests."], "caution": "Some of these results are doubtful; see the notes after them.", "values": {"sites": {"C1": {"Vzz_1e21_V_per_m2": 4.94, "asymmetry": 0.07}, "C2": {"Vzz_1e21_V_per_m2": -0.63, "asymmetry": 0.87}, "C3": {"Vzz_1e21_V_per_m2": -0.7, "asymmetry": 0.89}, "C4": {"Vzz_1e21_V_per_m2": 2.15, "asymmetry": 0.5}, "C5": {"Vzz_1e21_V_per_m2": 2.21, "asymmetry": 0.45}, "H1": {"Vzz_1e21_V_per_m2": 2.71, "asymmetry": 0.03, "isotope": "2H", "quadrupole_coupling_size_MHz": 0.187, "highest_NQR_line_MHz": 0.142}, "H2": {"Vzz_1e21_V_per_m2": 2.73, "asymmetry": 0.01, "isotope": "2H", "quadrupole_coupling_size_MHz": 0.189, "highest_NQR_line_MHz": 0.142}, "H3": {"Vzz_1e21_V_per_m2": 2.72, "asymmetry": 0.05, "isotope": "2H", "quadrupole_coupling_size_MHz": 0.188, "highest_NQR_line_MHz": 0.144}, "H4": {"Vzz_1e21_V_per_m2": 3.31, "asymmetry": 0.13, "isotope": "2H", "quadrupole_coupling_size_MHz": 0.229, "highest_NQR_line_MHz": 0.179}, "H5": {"Vzz_1e21_V_per_m2": 2.67, "asymmetry": 0.04, "isotope": "2H", "quadrupole_coupling_size_MHz": 0.185, "highest_NQR_line_MHz": 0.14}, "H6": {"Vzz_1e21_V_per_m2": 2.71, "asymmetry": 0.02, "isotope": "2H", "quadrupole_coupling_size_MHz": 0.188, "highest_NQR_line_MHz": 0.142}, "H7": {"Vzz_1e21_V_per_m2": 2.72, "asymmetry": 0.02, "isotope": "2H", "quadrupole_coupling_size_MHz": 0.188, "highest_NQR_line_MHz": 0.142}, "H8": {"Vzz_1e21_V_per_m2": 3.45, "asymmetry": 0.11, "isotope": "2H", "quadrupole_coupling_size_MHz": 0.239, "highest_NQR_line_MHz": 0.186}, "H9": {"Vzz_1e21_V_per_m2": 2.68, "asymmetry": 0.06, "isotope": "2H", "quadrupole_coupling_size_MHz": 0.185, "highest_NQR_line_MHz": 0.142}, "H10": {"Vzz_1e21_V_per_m2": 2.75, "asymmetry": 0.05, "isotope": "2H", "quadrupole_coupling_size_MHz": 0.19, "highest_NQR_line_MHz": 0.145}, "H11": {"Vzz_1e21_V_per_m2": 2.6, "asymmetry": 0.16, "isotope": "2H", "quadrupole_coupling_size_MHz": 0.18, "highest_NQR_line_MHz": 0.142}, "H12": {"Vzz_1e21_V_per_m2": 2.67, "asymmetry": 0.05, "isotope": "2H", "quadrupole_coupling_size_MHz": 0.185, "highest_NQR_line_MHz": 0.141}, "O": {"Vzz_1e21_V_per_m2": -12.2, "asymmetry": 0.85, "isotope": "17O", "quadrupole_coupling_size_MHz": 7.57, "highest_NQR_line_MHz": 2.05}, "N": {"Vzz_1e21_V_per_m2": -9.36, "asymmetry": 0.19, "isotope": "14N", "quadrupole_coupling_size_MHz": 4.63, "highest_NQR_line_MHz": 3.68}, "Cl": {"Vzz_1e21_V_per_m2": 32.5, "asymmetry": 0.01, "Vzz_axis": "towards a neighbouring C", "isotope": "35Cl", "quadrupole_coupling_size_MHz": 64.2, "highest_NQR_line_MHz": 32.1}}}, "structure": {"cell": {"a": 5.154, "b": 25.162, "c": 5.058, "beta": 96.11}, "sites": [["C", "4e", 0.0163, 0.085, 0.1441], ["C", "4e", 0.0541, 0.6423, 0.4214], ["C", "4e", 0.1062, 0.0775, 0.4364], ["C", "4e", 0.1766, 0.1785, 0.1711], ["C", "4e", 0.3267, 0.1169, 0.5198], ["H", "4e", 0.0581, 0.5844, 0.9473], ["H", "4e", 0.1132, 0.6475, 0.6336], ["H", "4e", 0.1231, 0.2199, 0.1308], ["H", "4e", 0.1087, 0.1844, 0.5552], ["H", "4e", 0.1642, 0.0703, 0.0232], ["H", "4e", 0.1743, 0.0368, 0.4756], ["H", "4e", 0.2198, 0.6541, 0.3161], ["H", "4e", 0.2718, 0.7416, 0.756], ["H", "4e", 0.3441, 0.1697, 0.0618], ["H", "4e", 0.3867, 0.1135, 0.7325], ["H", "4e", 0.4499, 0.7075, 0.9625], ["H", "4e", 0.4972, 0.1065, 0.4186], ["O", "4e", 0.2755, 0.7254, 0.9326], ["N", "4e", 0.2607, 0.1724, 0.4555], ["Cl", "4e", 0.266, 0.5427, 0.4516]], "relaxed_in": "r²SCAN+rVV10", "starting_structure": "a measured one from the Crystallography Open Database"}, "ground_state": {"method": "r²SCAN+rVV10", "program": "dft", "energy_above_hull_meV_per_atom": 144, "magnetic_order": "none"}, "notes_on_the_results": {"notes": ["Among the atoms of Cl, Vzz lies along 2 different directions.", "By Löwdin's projections, Cl's p orbital along the axis of Vzz holds 1.33 electrons, and the two across it 1.96 each on average. These counts move charge from anions to cations, so they compare only between sites with like neighbours, and to about 0.03 electron. In our tests such counts followed large changes of a gradient, but not always those of about 10%.", "Where the asymmetry is near 1, Vzz's sign and axis say little.", "The remaining notes are on the crystal's structure and ground state.", "Its volume ends 8% smaller than in the measured structure from which it began. The calculation leaves out thermal and zero-point expansion.", "Another structure of this formula, a measured one (COD 7219502) in space group P2_1/c too, made of separate Cl and C₅H₁₂ON groups, lies 41 meV per atom below the crystal."]}, "run_times": {"this_property": ["r²SCAN+rVV10 single point with electric field gradients (80 atoms, 56 k-points): 33 s on 16 vCPUs (Intel Xeon).", "r²SCAN+rVV10 single point (80 atoms, 56 k-points): 56 s on 16 vCPUs (Intel Xeon).", "Together these used 24 vCPU-minutes."]}}